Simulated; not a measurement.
{"subject": "A step of wet etching: the Si–O bond of Si(NHSiH₃)(OSiH₃)(OH)–OSiH₃, attacked in water by H₃PO₄, with 3 further water molecules", "context": "The cluster is a free molecule that stands for one site of silicon oxynitride, with no lattice to hold it. The etchant is met in hot phosphoric acid. Clusters and etchants are crossed systematically, so this needn't be a workable etch, and one step's rate isn't a film's etch rate.", "cluster_smiles": "O[Si:1](N[SiH3])(O[SiH3])[O:2][SiH3]", "etchant_smiles": "[OH:3]P(O)(O)=O", "numbered_atoms": "1 is the centre, 2 leaves it, and 3 or an atom like it attacks. Protons on N, O, S and halogens are free to move, so the names are of the starting forms.", "total_charge": 0, "method": {"search": "A learned potential (OrbMol-v2), with a correction for the solvent that we fitted to DFT, searched at random for the complexes, intermediates and saddles, with protons passing directly or by way of the other molecules. It kept only paths on which the named etchant breaks the named bond, though a water may bind the centre too, and which leave the cluster's other bonds whole. So an attack by another of the molecules, on another bond or on a capping group may be faster. Most of that search ran on a quicker network that we taught to copy the potential, which then refined the lowest. All structures are closed shells, so no path by way of radicals, or of the solid's own electrons and holes, was searched.", "structures_and_vibrations": "B3LYP-D4 in PySCF, in a C-PCM continuum of water with SMD's radii (but at least 2 Å for metals), then converged the lowest candidates, followed each saddle downhill to both its ends by relaxations in short steps, and gave the vibrations, by differences of its forces. Its basis is def2-SVP on H to F, and def2-TZVP on heavier atoms without the main groups' f functions, with diffuse functions on N, chalcogens and halogens. Every structure, vibration and energy here is from DFT or beyond. ", "energies": "Final energies are single points by PySCF, in the def2-TZVPD basis with density fitting, in SMD's continuum of water at 25 °C, with SMD18's radii for Br and I and at least 2 Å for each metal. Elements past Kr have def2's scalar-relativistic core potentials, and there is no other relativity, no spin–orbit coupling and no counterpoise correction. The second continuum is C-PCM, with 1.2 times the van der Waals radii (1.32 Å for H, and at least 2.4 Å for metals) and no surface tensions. The values in a vacuum are on the same structures. There most ions with two or more negative charges don't bind their last electrons, which only the basis holds in. CCSD(T) is a composite estimate of its basis limit in a vacuum, with ωB97M-V's solvation energy added: Hartree–Fock in quadruple zeta, MP2's correlation extrapolated from triple and quadruple zeta (both by PySCF), and Psi4's DLPNO-CCSD(T) less its local MP2 in triple zeta, with its normal cut-offs, but for a tight one on pairs and looser ones on triples. The bases are jun-cc-pV(n+d)Z for H, B to F and Al to Cl, cc-pwCVnZ for the d block, and aug-cc-pwCVnZ less its highest diffuse shell for the heavier p block, with core potentials from Cu on. The d block's outer cores and the heavier p block's d shells are correlated, and other cores are frozen. On 14 small reactions of ours, the local approximation was 0.014 eV (0.6% of their mean size) from canonical CCSD(T) on average, and at most 0.04 eV (3%), and bound every complex a little too weakly.", "charges_and_bond_orders": "Charges, Wiberg's bond orders (both in intrinsic atomic orbitals) and frontier levels are ωB97M-V's in SMD. Atoms are numbered by their lines in that point's own structure, and angles are in degrees.", "free_energies": "A free energy adds to each method's energy the zero-point and thermal terms of a rigid rotor and harmonic oscillator, with Grimme's free-rotor entropy for soft modes, at 1 mol/L. Each state is the lowest arrangement that was found for it, with no symmetry number or entropy of conformers, so values are for one bond. Changes of conformer and of hydrogen bonds, the moves of protons away from an intermediate's centre or within the reactants' and products' complexes, and a metal's uptake of water are all taken to be fast.", "barriers_and_rates": "The barrier is the largest rise in free energy along the path, from the separate reactants, their complex, or any intermediate that is reached before that rise's top. B3LYP-D4, with estimated thermal terms, judges which minima off the path are so reached. But where such a minimum seemed deep enough to raise the barrier, and its way in lay within about 30 kJ/mol of that top, ωB97M-V at 25 °C settles it for all methods. Every method's barrier is along the path that is lowest by ωB97M-V, which needn't be its own lowest. Rates are Eyring's, with no tunnelling or recrossing. The continuum is that of pure water at 25 °C at every temperature, which is a rough stand-in for a hot or concentrated bath, and its own entropy is counted in the energy. Bringing molecules together costs a gas's entropy here, so a barrier from the separate reactants probably grows too fast with temperature, by roughly 15 kJ/mol in 100 K, and these rates give no reliable activation energy."}, "known_errors": "These calculations missed their check against measurements, in every method. On 31 measured rates of molecules in water, ωB97M-V's barriers are 13 kJ/mol (17%) off on average, which is over a hundredfold in rate. It orders 49 of 53 clearly different pairs of molecules' rates rightly, but its differences are about as far off as the measured ones are large. Against 19 etch rates of Si, Ge and their compounds, each taken as one site's barrier, it's 27 kJ/mol (30%) off, and orders only 16 of 21 clear pairs rightly, so it doesn't predict selectivities. Its 22 activation energies are 30 kJ/mol (51%) too low on average. No molecule tested an oxidation, fluoride's attack on Si, or any bond of Si or Ge but Si–O, and nothing tested HfO₂, ZrO₂, a low-k film or any III–V compound but AlN. For Si–O bonds, ωB97M-V's barriers are 13 kJ/mol (19%) too high on average for four methylsiloxanes with H₃O⁺ and OH⁻, but 30 (30%) too low against six etch rates of silica. In our own tests, three new searches in place of the one, with an earlier and less thorough way of following them up, moved 102 barriers by 4 kJ/mol (6%) on average, 13 of them by over 10, and by at most 26. Converging and vibrating the structures again in a triple-zeta basis on every atom moved 21 smaller cases' barriers by 1.2 kJ/mol (1.4%) on average, and by at most 4. The forces leave out the grid's response. Adding it, on a finer grid, moved 34 structures' free energies by 0.3 kJ/mol on average (0.4% of a typical barrier), and by at most 3.", "separate_reactants": {"about": "The zero of every level is the cluster alone at 1 mol/L, and the etchant together with its waters at 1 mol/L, each in the continuum.", "cluster": {"centre": "Si2", "centre's_charge": 1.91, "centre's_neighbours": [{"atoms": "Si2–O7", "group": "O(Si), which leaves", "length_ang": 1.63, "bond_order": 0.72, "charge": -1.02, "hydrogen_bonds_accepted": 0}, {"atoms": "Si2–O1", "group": "OH", "length_ang": 1.638, "bond_order": 0.76, "charge": -0.9, "hydrogen_bonds_accepted": 0, "angle_from_the_leaving_atom": 103}, {"atoms": "Si2–N3", "group": "NH(Si)", "length_ang": 1.701, "bond_order": 0.78, "charge": -1.21, "hydrogen_bonds_accepted": 0, "angle_from_the_leaving_atom": 114}, {"atoms": "Si2–O5", "group": "O(Si)", "length_ang": 1.63, "bond_order": 0.71, "charge": -1.02, "hydrogen_bonds_accepted": 0, "angle_from_the_leaving_atom": 109}], "highest_filled_eV": -9.947, "lowest_empty_eV": 0.745}, "etchant_with_its_waters": {"molecules": "H₃PO₄ + 3 H₂O", "highest_filled_eV": -11.023, "imaginary_modes_counted_as_real_per_cm": ["14i"]}}, "mechanism": "associative: the centre takes a new group, and the bond breaks afterwards", "lowest_path_found": [{"point": "the reactants' complex", "molecules": "Si₄H₁₂NO₃⁺ + H₂PO₄⁻ + 3 H₂O", "free_energy_at_25_C_kJ_per_mol": {"ωB97M-V": 35.8, "PBE0-D3(BJ)": 23.7, "r²SCAN-D4": 26.1, "LC-ωPBE-D3(BJ)": 29.5, "ωB97M-V in C-PCM": 34.7}, "energy_without_thermal_terms_by_ωB97M-V_kJ_per_mol": -33.3, "centre": "Si2", "centre's_charge": 1.92, "centre's_neighbours": [{"atoms": "Si2–O7", "group": "O(Si), which leaves", "length_ang": 1.601, "bond_order": 0.78, "charge": -1.0, "hydrogen_bonds_accepted": 0}, {"atoms": "Si2–O1", "group": "OH", "length_ang": 1.614, "bond_order": 0.81, "charge": -0.91, "hydrogen_bonds_accepted": 1, "angle_from_the_leaving_atom": 111}, {"atoms": "Si2–N3", "group": "NH₂(Si)", "length_ang": 1.803, "bond_order": 0.57, "charge": -1.0, "hydrogen_bonds_accepted": 0, "angle_from_the_leaving_atom": 107}, {"atoms": "Si2–O5", "group": "O(Si)", "length_ang": 1.607, "bond_order": 0.77, "charge": -1.0, "hydrogen_bonds_accepted": 0, "angle_from_the_leaving_atom": 112}]}, {"point": "held point 1", "what": "No lower saddle was found for this part, in which Si2–O13 forms. In its place this is the structure relaxed with Si2–O13 held apart, from which DFT falls to the bonded side when it's let go.", "force_left_on_that_bond_eV_per_ang": 0.1, "free_energy_at_25_C_kJ_per_mol": {"ωB97M-V": 54.4, "PBE0-D3(BJ)": 49.6, "r²SCAN-D4": 48.3, "LC-ωPBE-D3(BJ)": 51.6, "ωB97M-V in C-PCM": 57.8}, "energy_without_thermal_terms_by_ωB97M-V_kJ_per_mol": -17.4, "centre": "Si2", "centre's_charge": 1.9, "centre's_neighbours": [{"atoms": "Si2–O7", "group": "O(Si), which leaves", "length_ang": 1.607, "bond_order": 0.76, "charge": -1.01, "hydrogen_bonds_accepted": 0}, {"atoms": "Si2–O1", "group": "OH", "length_ang": 1.606, "bond_order": 0.84, "charge": -0.91, "hydrogen_bonds_accepted": 1, "angle_from_the_leaving_atom": 114}, {"atoms": "Si2–N3", "group": "NH₂(Si)", "length_ang": 1.816, "bond_order": 0.57, "charge": -0.97, "hydrogen_bonds_accepted": 0, "angle_from_the_leaving_atom": 103}, {"atoms": "Si2–O5", "group": "O(Si)", "length_ang": 1.605, "bond_order": 0.77, "charge": -1.0, "hydrogen_bonds_accepted": 0, "angle_from_the_leaving_atom": 113}, {"atoms": "Si2–O13", "group": "O(P)", "length_ang": 3.367, "bond_order": 0, "charge": -1.09, "hydrogen_bonds_accepted": 0, "angle_from_the_leaving_atom": 72}]}, {"point": "intermediate 1", "what": "an adduct", "molecules": "Si₄H₁₄PNO₇ + 3 H₂O", "free_energy_at_25_C_kJ_per_mol": {"ωB97M-V": 1.6, "PBE0-D3(BJ)": 0.3, "r²SCAN-D4": -0.4, "LC-ωPBE-D3(BJ)": -4.5, "ωB97M-V in C-PCM": 2.8}, "energy_without_thermal_terms_by_ωB97M-V_kJ_per_mol": -76.2, "centre": "Si2", "centre's_charge": 1.85, "centre's_neighbours": [{"atoms": "Si2–O7", "group": "O(Si), which leaves", "length_ang": 1.655, "bond_order": 0.67, "charge": -1.01, "hydrogen_bonds_accepted": 0}, {"atoms": "Si2–O1", "group": "OH", "length_ang": 1.662, "bond_order": 0.73, "charge": -0.89, "hydrogen_bonds_accepted": 1, "angle_from_the_leaving_atom": 121}, {"atoms": "Si2–N3", "group": "NH₂(Si)", "length_ang": 1.984, "bond_order": 0.41, "charge": -0.93, "hydrogen_bonds_accepted": 0, "angle_from_the_leaving_atom": 86}, {"atoms": "Si2–O5", "group": "O(Si)", "length_ang": 1.648, "bond_order": 0.69, "charge": -1.01, "hydrogen_bonds_accepted": 0, "angle_from_the_leaving_atom": 118}, {"atoms": "Si2–O13", "group": "O(P)", "length_ang": 1.796, "bond_order": 0.5, "charge": -0.97, "hydrogen_bonds_accepted": 0, "angle_from_the_leaving_atom": 92}], "imaginary_modes_counted_as_real_per_cm": ["36i"]}, {"point": "saddle 1", "what": "Between the two ends of its descents, H30 moves from O16 to O7 and H35 moves from O9 to O16.", "unstable_mode_per_cm": "430i", "that_mode_mostly_changes": ["O16–H30", "O7–H30"], "free_energy_at_25_C_kJ_per_mol": {"ωB97M-V": 55.9, "PBE0-D3(BJ)": 49.8, "r²SCAN-D4": 45.5, "LC-ωPBE-D3(BJ)": 49.8, "ωB97M-V in C-PCM": 59.9}, "energy_without_thermal_terms_by_ωB97M-V_kJ_per_mol": -27.0, "note": "By ωB97M-V, with the thermal terms, it lies under a neighbouring minimum, and so is no barrier from that side.", "centre": "Si2", "centre's_charge": 1.86, "centre's_neighbours": [{"atoms": "Si2–O7", "group": "OH(Si), which leaves", "length_ang": 1.863, "bond_order": 0.44, "charge": -0.88, "hydrogen_bonds_accepted": 0}, {"atoms": "Si2–O1", "group": "OH", "length_ang": 1.646, "bond_order": 0.73, "charge": -0.91, "hydrogen_bonds_accepted": 0, "angle_from_the_leaving_atom": 89}, {"atoms": "Si2–N3", "group": "NH₂(Si)", "length_ang": 1.968, "bond_order": 0.44, "charge": -0.94, "hydrogen_bonds_accepted": 0, "angle_from_the_leaving_atom": 179}, {"atoms": "Si2–O5", "group": "O(Si)", "length_ang": 1.639, "bond_order": 0.72, "charge": -1.0, "hydrogen_bonds_accepted": 0, "angle_from_the_leaving_atom": 91}, {"atoms": "Si2–O13", "group": "O(P)", "length_ang": 1.655, "bond_order": 0.67, "charge": -0.98, "hydrogen_bonds_accepted": 0, "angle_from_the_leaving_atom": 91}], "other_changing_bonds": [{"atoms": "O7–H30", "length_ang": 1.165, "bond_order": 0.46}, {"atoms": "O9–H35", "length_ang": 1.574, "bond_order": 0.17}, {"atoms": "O16–H30", "length_ang": 1.257, "bond_order": 0.37}]}, {"point": "intermediate 2", "what": "an adduct", "molecules": "Si₄H₁₄PNO₇ + 3 H₂O", "free_energy_at_25_C_kJ_per_mol": {"ωB97M-V": 58.8, "PBE0-D3(BJ)": 55.2, "r²SCAN-D4": 52.6, "LC-ωPBE-D3(BJ)": 54.5, "ωB97M-V in C-PCM": 61.9}, "energy_without_thermal_terms_by_ωB97M-V_kJ_per_mol": -28.7, "centre": "Si2", "centre's_charge": 1.86, "centre's_neighbours": [{"atoms": "Si2–O7", "group": "OH(Si), which leaves", "length_ang": 1.922, "bond_order": 0.39, "charge": -0.84, "hydrogen_bonds_accepted": 0}, {"atoms": "Si2–O1", "group": "OH", "length_ang": 1.641, "bond_order": 0.74, "charge": -0.91, "hydrogen_bonds_accepted": 0, "angle_from_the_leaving_atom": 87}, {"atoms": "Si2–N3", "group": "NH₂(Si)", "length_ang": 1.943, "bond_order": 0.46, "charge": -0.94, "hydrogen_bonds_accepted": 0, "angle_from_the_leaving_atom": 179}, {"atoms": "Si2–O5", "group": "O(Si)", "length_ang": 1.633, "bond_order": 0.73, "charge": -1.0, "hydrogen_bonds_accepted": 0, "angle_from_the_leaving_atom": 90}, {"atoms": "Si2–O13", "group": "O(P)", "length_ang": 1.647, "bond_order": 0.68, "charge": -0.98, "hydrogen_bonds_accepted": 0, "angle_from_the_leaving_atom": 90}]}, {"point": "saddle 2", "what": "Between the two ends of its descents, Si2–O7 breaks.", "unstable_mode_per_cm": "105i", "that_mode_mostly_changes": ["Si2–O7"], "free_energy_at_25_C_kJ_per_mol": {"ωB97M-V": 65.9, "PBE0-D3(BJ)": 64.4, "r²SCAN-D4": 61.9, "LC-ωPBE-D3(BJ)": 65.2, "ωB97M-V in C-PCM": 68.7}, "energy_without_thermal_terms_by_ωB97M-V_kJ_per_mol": -21.5, "centre": "Si2", "centre's_charge": 1.89, "centre's_neighbours": [{"atoms": "Si2–O7", "group": "OH(Si), which leaves", "length_ang": 2.317, "bond_order": 0.19, "charge": -0.86, "hydrogen_bonds_accepted": 0}, {"atoms": "Si2–O1", "group": "OH", "length_ang": 1.619, "bond_order": 0.79, "charge": -0.9, "hydrogen_bonds_accepted": 0, "angle_from_the_leaving_atom": 82}, {"atoms": "Si2–N3", "group": "NH₂(Si)", "length_ang": 1.873, "bond_order": 0.51, "charge": -0.95, "hydrogen_bonds_accepted": 0, "angle_from_the_leaving_atom": 178}, {"atoms": "Si2–O5", "group": "O(Si)", "length_ang": 1.61, "bond_order": 0.77, "charge": -1.0, "hydrogen_bonds_accepted": 0, "angle_from_the_leaving_atom": 83}, {"atoms": "Si2–O13", "group": "O(P)", "length_ang": 1.624, "bond_order": 0.71, "charge": -0.98, "hydrogen_bonds_accepted": 0, "angle_from_the_leaving_atom": 83}]}, {"point": "the products' complex", "molecules": "Si₃H₁₀PNO₆ + SiH₄O + 3 H₂O", "free_energy_at_25_C_kJ_per_mol": {"ωB97M-V": 27.0, "PBE0-D3(BJ)": 20.1, "r²SCAN-D4": 20.2, "LC-ωPBE-D3(BJ)": 25.2, "ωB97M-V in C-PCM": 28.6}, "energy_without_thermal_terms_by_ωB97M-V_kJ_per_mol": -43.7, "centre": "Si2", "centre's_charge": 1.89, "centre's_neighbours": [{"atoms": "Si2–O7", "group": "OH(Si), which leaves", "length_ang": 4.318, "bond_order": 0, "charge": -0.91, "hydrogen_bonds_accepted": 1}, {"atoms": "Si2–O1", "group": "OH", "length_ang": 1.624, "bond_order": 0.79, "charge": -0.92, "hydrogen_bonds_accepted": 0}, {"atoms": "Si2–N3", "group": "NH(Si)", "length_ang": 1.691, "bond_order": 0.81, "charge": -1.2, "hydrogen_bonds_accepted": 0}, {"atoms": "Si2–O5", "group": "O(Si)", "length_ang": 1.625, "bond_order": 0.73, "charge": -1.01, "hydrogen_bonds_accepted": 0}, {"atoms": "Si2–O13", "group": "O(P)", "length_ang": 1.661, "bond_order": 0.65, "charge": -0.97, "hydrogen_bonds_accepted": 0}]}], "barrier": {"at_25_C_kJ_per_mol": {"ωB97M-V": 65.9, "PBE0-D3(BJ)": 64.4, "r²SCAN-D4": 62.3, "LC-ωPBE-D3(BJ)": 69.7, "ωB97M-V in C-PCM": 68.7}, "range_over_the_methods_kJ_per_mol": 7.4, "that_range_as_percent_of_ωB97M-V's_barrier": 11, "by_ωB97M-V_it_runs": "from the separate reactants to saddle 2", "its_parts_by_ωB97M-V_kJ_per_mol": {"energy_in_a_vacuum": -62.2, "the_continuum": 40.6, "zero_point_energy": 19.3, "thermal_enthalpy": -7.5, "minus_T_times_entropy": 75.6}, "the_same_rise_by_the_structures'_B3LYP-D4_kJ_per_mol": 54.4}, "rates": [{"celsius": 25, "barrier_by_ωB97M-V_kJ_per_mol": 65.9, "log10_of_the_rate_per_second_with_1_mol_per_L_of_etchant": {"ωB97M-V": 1.3, "PBE0-D3(BJ)": 1.5, "r²SCAN-D4": 1.9, "LC-ωPBE-D3(BJ)": 0.6, "ωB97M-V in C-PCM": 0.8}, "log10_of_the_dilute_rate_constant_from_the_separate_reactants_by_ωB97M-V_L_per_mol_s": 1.3}, {"celsius": 80, "barrier_by_ωB97M-V_kJ_per_mol": 79.0, "log10_of_the_rate_per_second_with_1_mol_per_L_of_etchant": {"ωB97M-V": 1.2, "PBE0-D3(BJ)": 1.4, "r²SCAN-D4": 1.8, "LC-ωPBE-D3(BJ)": 1.3, "ωB97M-V in C-PCM": 0.8}}, {"celsius": 160, "barrier_by_ωB97M-V_kJ_per_mol": 98.0, "log10_of_the_rate_per_second_with_1_mol_per_L_of_etchant": {"ωB97M-V": 1.1, "PBE0-D3(BJ)": 1.3, "r²SCAN-D4": 1.6, "LC-ωPBE-D3(BJ)": 1.2, "ωB97M-V in C-PCM": 0.8}}], "net_reaction": {"about": "That bond's reaction with the neutral reagent, between separate molecules in the continuum with no explicit water, each at 1 mol/L but for water, which is pure. Against eight measured equilibria, ωB97M-V's net reactions are 28 kJ/mol (109%) too favourable for the four in which HF replaces a borate's OH, and 6 (47%) off on average for the rest.", "smiles": "O=P(O)(O)O + O[Si](N[SiH3])(O[SiH3])O[SiH3] >> O=P(O)(O)O[Si](O)(N[SiH3])O[SiH3] + O[SiH3]", "free_energy_at_25_C_kJ_per_mol": {"ωB97M-V": 7.5, "PBE0-D3(BJ)": 8.6, "r²SCAN-D4": 9.8, "LC-ωPBE-D3(BJ)": 6.2, "CCSD(T)": 10.0, "ωB97M-V in C-PCM": 12.6}, "energy_without_thermal_terms_by_ωB97M-V_kJ_per_mol": -1.3}, "other_saddles_or_held_points": {"about": "These are the structures' own B3LYP-D4 energies, with no thermal terms, above the reactants' complex. None is on the paths above.", "list": [{"between": ["the reactants' complex", "an adduct"], "is_a_saddle": true, "energy_kJ_per_mol": 35.6, "changing_bonds_ang": ["Si–O 2.23"]}, {"between": ["the products' complex", "intermediate 1"], "is_a_saddle": true, "energy_kJ_per_mol": 43.3, "changing_bonds_ang": ["Si–O 2.24", "O–H 1.03", "O–H 1.52"]}, {"between": ["the products' complex", "an adduct"], "is_a_saddle": true, "energy_kJ_per_mol": 44.5, "changing_bonds_ang": ["Si–O 2.22"]}, {"between": ["an adduct", "an adduct"], "is_a_saddle": true, "energy_kJ_per_mol": 49.2, "changing_bonds_ang": ["O–H 1.21", "O–H 1.21"]}]}, "starts_in_the_search": 10886, "series": ["Si(OH)–OSiH₃, with OSiH₃ or NHSiH₃ on the centre, in which what changes is the number of NHSiH₃ groups on the centre", "Si(NHSiH₃)(OSiH₃)(OH)–OSiH₃ with each etchant"], "structures_ang": {"the separate cluster": ["O -2.642 -0.299 -0.688", "Si -1.043 -0.126 -0.378", "N -0.275 1.007 -1.388", "Si 0.816 2.270 -0.908", "O -0.769 0.400 1.140", "Si -0.181 0.034 2.635", "O -0.471 -1.644 -0.534", "Si 0.899 -2.505 -0.849", "H -3.190 0.500 -0.712", "H -0.459 0.936 -2.390", "H 0.129 3.364 -0.174", "H 1.883 1.741 -0.023", "H 1.424 2.828 -2.140", "H 0.655 1.166 3.096", "H 0.636 -1.202 2.563", "H -1.313 -0.168 3.570", "H 1.018 -2.733 -2.309", "H 0.794 -3.804 -0.147", "H 2.089 -1.764 -0.366"], "the reactants' complex": ["O 0.983 -1.181 -0.569", "Si 1.302 0.400 -0.501", "N -0.193 1.254 0.036", "Si -0.099 3.000 0.539", "O 2.407 0.799 0.596", "Si 3.192 0.515 2.029", "O 1.671 0.981 -1.945", "Si 1.522 1.075 -3.590", "O -0.222 -1.705 4.068", "P -0.593 -1.551 2.514", "O -1.850 -2.515 2.379", "O 0.598 -2.100 1.769", "O -0.991 -0.134 2.191", "O -1.345 -1.859 -1.896", "O -2.094 0.782 -1.964", "O -3.154 -2.277 0.120", "H -0.449 -1.740 -1.505", "H -0.928 1.142 -0.717", "H -1.491 3.482 0.610", "H 0.567 3.022 1.854", "H 0.683 3.709 -0.491", "H 2.230 0.645 3.144", "H 3.777 -0.844 2.007", "H 4.259 1.533 2.148", "H 2.791 1.612 -4.127", "H 0.399 1.983 -3.915", "H 1.258 -0.277 -4.134", "H -0.893 -1.348 4.673", "H -2.354 -2.411 1.508", "H 0.836 -1.633 0.342", "H -0.569 0.698 0.873", "H -1.245 -2.483 -2.631", "H -1.891 -0.172 -2.111", "H -1.897 1.222 -2.805", "H -2.517 -2.152 -0.626", "H -3.699 -1.474 0.125"], "held point 1": ["O 1.171 -0.932 -0.416", "Si 0.731 0.613 -0.385", "N 0.947 1.172 -2.099", "Si 0.880 2.979 -2.423", "O 1.666 1.594 0.473", "Si 2.490 1.985 1.856", "O -0.835 0.850 -0.111", "Si -2.022 1.477 0.858", "O 0.596 -2.110 4.244", "P 0.123 -1.592 2.792", "O -1.355 -2.192 2.710", "O 0.977 -2.243 1.720", "O 0.127 -0.102 2.849", "O -0.736 -2.393 -1.823", "O -1.050 -0.177 -3.449", "O -2.453 -2.502 0.332", "H 0.062 -2.021 -1.383", "H 1.836 0.799 -2.467", "H -0.226 3.493 -1.596", "H 2.191 3.519 -2.024", "H 0.622 3.119 -3.867", "H 1.572 2.618 2.825", "H 3.122 0.778 2.430", "H 3.536 2.955 1.456", "H -1.438 2.440 1.817", "H -2.722 0.386 1.562", "H -2.973 2.180 -0.035", "H 0.652 -3.077 4.321", "H -1.724 -2.303 1.780", "H 1.124 -1.486 0.463", "H 0.200 0.685 -2.683", "H -0.460 -3.244 -2.197", "H -1.015 -1.055 -3.000", "H -0.839 -0.353 -4.378", "H -1.848 -2.511 -0.449", "H -2.928 -3.346 0.296"], "intermediate 1": ["O 1.798 -0.627 1.053", "Si 0.744 0.558 0.555", "N 1.199 1.502 2.240", "Si 0.037 2.791 2.740", "O 1.293 1.878 -0.264", "Si 1.291 2.400 -1.828", "O -0.823 0.581 1.087", "Si -2.313 0.297 0.437", "O -0.593 -2.568 -1.617", "P 0.648 -1.604 -1.694", "O 1.907 -2.208 -1.168", "O 0.767 -1.263 -3.220", "O 0.274 -0.293 -0.955", "O 0.373 -2.444 2.647", "O -1.186 0.182 -4.169", "O -1.035 -3.678 0.674", "H -0.531 -3.231 1.406", "H 2.149 1.878 2.144", "H -1.030 2.154 3.532", "H 0.791 3.753 3.578", "H -0.478 3.466 1.536", "H 1.832 3.779 -1.818", "H 2.151 1.545 -2.678", "H -0.087 2.421 -2.377", "H -3.300 0.824 1.409", "H -2.546 -1.150 0.243", "H -2.474 1.008 -0.854", "H 0.926 -1.778 2.182", "H 1.271 0.801 2.987", "H 2.019 -1.294 0.359", "H -2.010 -0.326 -4.241", "H -0.204 -1.927 3.231", "H 0.003 -0.716 -3.600", "H -1.382 0.883 -3.525", "H -0.758 -2.998 -0.705", "H -0.720 -4.595 0.671"], "saddle 1": ["O -0.791 -0.096 1.747", "Si 0.046 0.498 0.460", "N -1.544 1.422 -0.242", "Si -1.235 2.701 -1.476", "O 0.780 1.961 0.558", "Si 2.235 2.627 0.968", "O 1.576 -0.356 1.093", "Si 1.685 -1.138 2.579", "O 1.520 -2.102 -2.097", "P 0.127 -1.774 -1.634", "O -0.972 -1.797 -2.655", "O -0.199 -2.759 -0.417", "O 0.141 -0.320 -0.975", "O -3.153 -0.680 -1.524", "O -2.505 -1.967 0.750", "O 3.239 -0.939 -0.565", "H -1.536 -0.713 1.549", "H -2.040 1.837 0.556", "H -0.965 3.963 -0.762", "H -2.460 2.825 -2.297", "H -0.098 2.284 -2.315", "H 2.560 2.337 2.384", "H 2.104 4.088 0.772", "H 3.307 2.098 0.091", "H 1.377 -0.194 3.671", "H 3.102 -1.562 2.667", "H 0.815 -2.330 2.637", "H -1.082 -2.606 0.016", "H -2.198 0.717 -0.632", "H 2.407 -0.596 0.312", "H -3.951 -0.670 -2.071", "H -2.433 -1.100 -2.067", "H -2.965 -1.560 -0.028", "H -3.145 -2.545 1.191", "H 2.655 -1.410 -1.254", "H 3.599 -0.143 -0.990"], "intermediate 2": ["O -0.675 -0.265 1.755", "Si 0.032 0.475 0.472", "N -1.598 1.385 -0.064", "Si -1.395 2.774 -1.205", "O 0.758 1.924 0.666", "Si 2.186 2.623 1.118", "O 1.661 -0.406 0.984", "Si 1.847 -1.352 2.376", "O 1.459 -1.891 -2.356", "P 0.096 -1.639 -1.783", "O -1.071 -1.610 -2.727", "O -0.135 -2.718 -0.625", "O 0.116 -0.236 -1.011", "O -3.204 -0.649 -1.404", "O -2.405 -2.087 0.728", "O 3.310 -0.741 -0.860", "H -1.414 -0.892 1.558", "H -2.069 1.718 0.787", "H -2.671 2.922 -1.939", "H -0.297 2.456 -2.134", "H -1.115 3.977 -0.401", "H 2.545 2.213 2.496", "H 1.979 4.087 1.065", "H 3.265 2.232 0.181", "H 1.577 -0.522 3.564", "H 3.272 -1.757 2.347", "H 0.987 -2.550 2.334", "H -0.998 -2.627 -0.139", "H -2.253 0.693 -0.482", "H 2.394 -0.510 0.227", "H -4.027 -0.601 -1.911", "H -2.504 -1.007 -2.015", "H -2.920 -1.638 0.010", "H -3.003 -2.714 1.161", "H 2.695 -1.174 -1.524", "H 3.576 0.106 -1.250"], "saddle 2": ["O -0.739 -0.202 1.685", "Si -0.147 0.612 0.417", "N -1.701 1.487 -0.155", "Si -1.498 2.835 -1.364", "O 0.693 1.953 0.710", "Si 2.176 2.521 1.188", "O 1.824 -0.410 1.077", "Si 1.919 -1.365 2.436", "O 1.418 -1.721 -2.477", "P 0.089 -1.525 -1.817", "O -1.136 -1.474 -2.683", "O -0.054 -2.649 -0.692", "O 0.146 -0.147 -0.989", "O -3.245 -0.642 -1.262", "O -2.299 -2.184 0.742", "O 3.427 -0.897 -0.917", "H -1.370 -0.947 1.501", "H -2.186 1.856 0.674", "H -2.788 2.963 -2.070", "H -0.413 2.441 -2.280", "H -1.173 4.050 -0.596", "H 2.478 2.094 2.571", "H 2.070 3.997 1.137", "H 3.231 2.069 0.255", "H 1.562 -0.546 3.614", "H 3.322 -1.835 2.559", "H 1.027 -2.544 2.346", "H -0.907 -2.619 -0.179", "H -2.358 0.769 -0.547", "H 2.474 -0.585 0.321", "H -4.083 -0.565 -1.741", "H -2.562 -0.965 -1.913", "H -2.880 -1.731 0.081", "H -2.843 -2.833 1.212", "H 2.743 -1.196 -1.577", "H 3.784 -0.067 -1.268"], "the products' complex": ["O -0.759 -2.152 -0.131", "Si 0.094 -0.962 0.570", "N 0.979 -1.676 1.820", "Si 1.265 -3.365 2.110", "O -0.837 0.269 1.081", "Si -2.187 0.600 1.971", "O 0.914 3.278 0.654", "Si 1.213 2.768 2.201", "O -0.348 1.047 -2.111", "P 1.150 0.741 -1.742", "O 1.754 -0.026 -2.951", "O 1.945 1.949 -1.403", "O 1.118 -0.283 -0.548", "O -1.737 -1.389 -2.538", "O -1.322 3.081 -0.912", "O 0.643 -2.234 -3.591", "H -1.205 -1.965 -0.994", "H 1.420 -1.035 2.482", "H 0.029 -4.080 2.519", "H 2.262 -3.462 3.203", "H 1.791 -4.035 0.895", "H -3.257 -0.368 1.631", "H -2.624 1.973 1.634", "H -1.873 0.508 3.415", "H -0.072 2.762 2.937", "H 1.813 1.412 2.202", "H 2.145 3.706 2.878", "H -1.526 -0.433 -2.528", "H -0.782 1.848 -1.624", "H 1.394 2.827 -0.096", "H -2.652 -1.472 -2.846", "H -0.283 -2.084 -3.283", "H -2.144 2.908 -0.426", "H -0.634 3.244 -0.222", "H 0.979 -2.968 -3.054", "H 1.329 -0.933 -3.202"]}, "run_times": ["search by a learned potential (OrbMol-v2) plus a model of solvation (36 atoms): 765 s on 32 vCPUs (AMD EPYC).", "convergence of saddles, with the descents to their ends, by B3LYP-D4 in C-PCM water, in PySCF, 7 runs (36 atoms): 879 to 2,640 s each on 16 vCPUs (AMD EPYC, Intel Xeon).", "relaxation of the lowest candidates by B3LYP-D4 in C-PCM water, in PySCF, 5 runs (36 atoms): 186 to 1,207 s each on 16 vCPUs (AMD EPYC, Intel Xeon).", "vibrations by B3LYP-D4 in C-PCM water, in PySCF, 14 runs (36 atoms): 810 to 1,177 s each on 32 vCPUs (AMD EPYC, Intel Xeon).", "def2-TZVPD single points in PySCF, in four functionals in SMD water, and in ωB97M-V also in C-PCM and a vacuum, 12 runs (36 atoms): 1,217 to 1,554 s each on 8 vCPUs (AMD EPYC, Intel Xeon).", "search by a learned potential (OrbMol-v2) plus a model of solvation, 3 runs (17 to 21 atoms): 198 to 428 s each on 16 vCPUs (AMD EPYC, Intel Xeon).", "relaxation of the lowest candidates by B3LYP-D4 in C-PCM water, in PySCF, 2 runs (19 to 21 atoms): 233 to 373 s each on 8 vCPUs (Intel Xeon).", "vibrations by B3LYP-D4 in C-PCM water, in PySCF, 3 runs (17 to 21 atoms): 212 to 547 s each on 16 vCPUs (AMD EPYC).", "relaxation of the lowest candidates by B3LYP-D4 in C-PCM water, in PySCF, 3 runs (6 to 17 atoms): 17 to 276 s each on 4 vCPUs (AMD EPYC).", "search by a learned potential (OrbMol-v2) plus a model of solvation, 2 runs (6 to 8 atoms): 18 to 161 s each on 4 vCPUs (AMD EPYC).", "vibrations by B3LYP-D4 in C-PCM water, in PySCF, 2 runs (6 to 8 atoms): 21 to 79 s each on 4 vCPUs (AMD EPYC).", "def2-TZVPD single points in PySCF, in four functionals in SMD water, and in ωB97M-V also in C-PCM and a vacuum, 5 runs (6 to 21 atoms): 39 to 666 s each on 4 vCPUs (AMD EPYC)."]}